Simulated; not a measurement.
{"formula": "WRuAl", "space_group": "Cmcm", "property": "orbital make-up of the electronic states", "method": {"name": "r²SCAN, with Löwdin's projections of the states", "program": "our DFT code", "known_error": "In our tests on 61 crystals, our DFT code and VASP agreed within 0.05 eV on a centre and 1 point on a share nine times in ten, but another choice of orbitals often changes a share by 10 to 60% of itself, and typically moves a centre by 0.1 eV, or by 0.3 for an early metal's d and 0.7 for a metal's p."}, "notes": ["Our DFT code projects the states on free atoms' orbitals, made orthogonal by Löwdin's method, and our own script averages over energy, so counts and shares are approximate.", "A shell's centre is the mean energy of the middle 80% of its filled states, over all its element's atoms, and its marks are the means around their 10% and 90% points. Its count includes its share of the bonds, so a formally empty shell has one too.", "Energies are from the Fermi level, and states are counted down to −12 eV, or −17 for W 5d and Al 3p. A shell may have gaps between its marks, so its centre is a mean and needn't be a level. Weight in a distant band can pull a mark far out, and the centre too.", "Densities of states are of both spins, and are converged to about 5%, except beside narrow peaks and in dips. Those at the Fermi level are averaged over about 0.1 eV, so beside a steep edge they take in its tail.", "The rest of the states lies in shells that aren't named, such as most elements' outer s, or in no orbital, as between the atoms. Most metals' empty p shells aren't projected on, so their neighbours' counts and shares take in part of that weight.", "These states are calculated without spin–orbit coupling, which would split W 5d."], "structure": {"cell": {"a": 3.062, "b": 13.207, "c": 4.245}, "sites": [["W", "4c", 0, 0.2454, 0.25], ["Ru", "4c", 0, 0.5838, 0.25], ["Al", "4c", 0, 0.9217, 0.25]], "relaxed_in": "r²SCAN", "starting_structure": "a calculated one from the Alexandria database"}, "values": {"filled_shells": {"W 5d": {"electrons_per_atom": 4.9, "centre_eV": -3.08, "lower_mark_eV": -5.5, "upper_mark_eV": -0.8}, "Ru 4d": {"electrons_per_atom": 7.5, "centre_eV": -2.63, "lower_mark_eV": -5.1, "upper_mark_eV": -0.8}, "Al 3p": {"electrons_per_atom": 2.1, "centre_eV": -3.83, "lower_mark_eV": -7.1, "upper_mark_eV": -1.1}}, "states_at_the_fermi_level_per_eV_per_atom": 0.38, "mean_states_per_eV_per_atom_in_ranges_from_the_fermi_level": {"−1.5 to 0 eV": 0.78, "−0.3 to 0 eV": 0.43, "0 to 0.3 eV": 0.3, "0 to 1.5 eV": 0.32}, "shares_at_the_fermi_level_percent": {"W 5d": 37, "Ru 4d": 36, "Al 3p": 11, "the rest": 16}, "states_at_the_fermi_level_per_eV_per_atom_of_its_element": {"W 5d": 0.42, "Ru 4d": 0.41, "Al 3p": 0.13}}, "ground_state": {"method": "r²SCAN", "program": "our DFT code", "energy_above_hull_meV_per_atom": 77, "magnetic_order": "none"}, "notes_on_the_results": {"notes": ["Within 1.5 eV of the Fermi level the density of states, per eV and atom and averaged over about 0.1 eV, is highest (1.06) at −1.00 eV. Within 1.5 eV of the Fermi level it is lowest (0.18) at +0.55 eV."]}, "run_times": {"this_property": ["Our DFT code, r²SCAN single point with density of states (6 atoms, 1,296 k-points, 7,744-point k-mesh for the density of states): 21 s on 16 vCPUs (AMD EPYC)."]}}